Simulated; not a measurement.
{"formula": "Cr2Rh5Ir", "space_group": "Amm2", "property": "magnetic moments under pressure", "method": {"name": "r²SCAN, from cells of slightly less and more volume with the shape and atoms relaxed, at 0 K", "program": "dft", "known_error": "In our tests of r²SCAN on three strongly magnetic metals, the net moment's fall with pressure was within 12% of the measured one in two of them, but three times too small in YFe₂, and in 29 crystals whose d ln m/d ln V was 1 or more, another meta-GGA found no magnetic order in half, and typically differed by a factor of two in the rest."}, "notes": ["The values leave out spin–orbit coupling.", "The remaining notes are on the crystal's structure and ground state.", "r²SCAN puts the magnetic metals Cr, Fe and Co too low in energy beside many of their compounds, so one that has been made can seem unstable, most of all where that element is among its competing phases.", "r²SCAN can give a metal moments that are too large, or that the real one lacks, and can choose the wrong order."], "caution": "The crystal's structure or ground state is in some doubt; see the notes after the results.", "values": {"log_moment_slope_with_log_volume": 2.02, "hydrostatic_bulk_modulus_GPa": 243}, "structure": {"cell": {"a": 4.297, "b": 5.388, "c": 9.357}, "sites": [["Cr", "2a", 0, 0, 0], ["Cr", "2b", 0.5, 0, 0.3349], ["Rh", "2a", 0, 0, 0.4994], ["Rh", "4d", 0, 0.2475, 0.2514], ["Rh", "4e", 0.5, 0.2479, 0.0838], ["Ir", "2b", 0.5, 0, 0.8358]], "relaxed_in": "r²SCAN", "starting_structure": "a calculated one from the Open Quantum Materials Database"}, "ground_state": {"method": "r²SCAN", "program": "dft", "energy_above_hull_meV_per_atom": 25, "magnetic_order": "antiferromagnetic"}, "notes_on_the_results": {"notes": ["With 2% less and more volume (steps of 0.02 in ln V), and the shape and atoms relaxed, in the same magnetic order, the pressure changes by +5.09 and −4.61 GPa, which is a bulk modulus of 243 GPa. Each 1% of volume changes a by 0.33%, b by 0.34% and c by 0.32%.", "The integral of the spin density's size, which is 0.81 μB per atom, changes by −4.17% when squeezed and by +3.92% when stretched, so d ln m/d ln V is 2.02.", "The remaining notes are on the crystal's structure and ground state.", "In its magnetic order, a distortion shifts atoms by up to 0.02 Å, which is averaged out in the structure that is given."]}, "run_times": {"this_property": ["r²SCAN relaxation in a fixed cell, 7 runs (16 atoms, 405 k-points, spin-polarised): from 47 s (3 steps) to 3.9 min (5 steps) on 16 vCPUs, summing to 13 min."]}}